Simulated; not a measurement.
{"formula": "CaY2Al", "space_group": "P4/mmm", "property": "magnetic ground state among collinear orders", "method": {"name": "r²SCAN", "program": "dft", "known_error": "On metals with no moment on V to Ni or in an f shell in our tests, it told rightly whether a magnet has a net moment or is an antiferromagnet in 4 of 7, gave moments to 7 of 18 that have no magnetic order, and made weak magnets' moments several times too large. Its competing phases and elements may have used any of our builds. Put on one zero, their energies agreed within 0.13 meV per atom in nine of ten, but about one magnetic run in fifty ended in another state."}, "notes": ["The moments are spins alone, and a site's is that within a sphere whose radius is about 0.4 of its atom's shortest bond.", "The polarisation is averaged over about 0.1 eV."], "caution": "Some of these results are doubtful; see the notes after them.", "structure": {"cell": {"a": 3.542, "c": 9.744}, "sites": [["Ca", "1a", 0, 0, 0], ["Y", "2h", 0.5, 0.5, 0.3088], ["Al", "1b", 0, 0, 0.5]], "relaxed_in": "r²SCAN", "starting_structure": "a calculated one from the Alexandria database"}, "values": {"magnetic_order": "ferromagnetic", "kind_of_order_is_decided_in_this_method": false, "net_moment_μB_per_formula_unit": 0.8, "magnetisation_T": 0.076, "site_moments_μB": {"Ca": 0.11, "Y": 0.09, "Al": 0.06}, "spin_polarisation_at_fermi_level_percent": 37, "list_of_orders": [{"order": "parallel spins", "energy_meV_per_magnetic_atom": 0}, {"order": "no moments", "energy_meV_per_magnetic_atom": 17.8}]}, "ground_state": {"method": "r²SCAN", "program": "dft", "energy_above_hull_meV_per_atom": 89}, "notes_on_the_results": {"notes": ["By their coarse meshes of k-points, the list's energies can be several meV off.", "The magnetic order is undecided, since no order with opposed spins was tried. The values are for parallel spins. DFT often gives a metal weak moments that the real one lacks, so this one's may not be real.", "This is the lowest state found from two collinear starts. The list's distances and energies, per Y, are from rougher runs with fewer k-points, on the structure relaxed from parallel spins. With the two compared states relaxed and with the full k-points, the best other state lies 5.1 meV per Y higher. Most of the moment lies outside the spheres of the atoms that count as magnetic, so these energies aren't couplings between those atoms' spins."]}}